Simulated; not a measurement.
{"formula": "SrSn", "space_group": "Pnma", "property": "orbital make-up of the electronic states", "method": {"name": "r²SCAN, with Löwdin's projections of the states", "program": "our DFT code", "known_error": "In our tests on 61 crystals, our DFT code and VASP agreed within 0.05 eV on a centre and 1 point on a share nine times in ten, but another choice of orbitals often changes a share by 10 to 60% of itself, and typically moves a centre by 0.1 eV, or by 0.3 for an early metal's d and 0.7 for a metal's p."}, "notes": ["Our DFT code projects the states on free atoms' orbitals, made orthogonal by Löwdin's method, and our own script averages over energy, so counts and shares are approximate.", "A shell's centre is the mean energy of the middle 80% of its filled states, over all its element's atoms, and its marks are the means around their 10% and 90% points. Its count includes its share of the bonds, so a formally empty shell has one too.", "Energies are from the Fermi level, and states are counted down to −17 eV. A shell may have gaps between its marks, so its centre is a mean and needn't be a level. Weight in a distant band can pull a mark far out, and the centre too.", "Densities of states are of both spins, and are converged to about 5%, except beside narrow peaks and in dips. Those at the Fermi level are averaged over about 0.1 eV, so beside a steep edge they take in its tail.", "The rest of the states lies in shells that aren't named, such as most elements' outer s, or in no orbital, as between the atoms. Most metals' empty p shells aren't projected on, so their neighbours' counts and shares take in part of that weight.", "The empty d shell of Sr is projected on for the shares, and not for the counts.", "The d shell of Sr is wide enough to take in part of the neighbours' states, so its weight at the Fermi level can be too high.", "These states are calculated without spin–orbit coupling, which would split Sn 5p."], "structure": {"cell": {"a": 9.468, "b": 4.522, "c": 6.506}, "sites": [["Sr", "4c", 0.1813, 0.25, 0.1185], ["Sn", "4c", 0.0427, 0.25, 0.6297]], "relaxed_in": "r²SCAN", "starting_structure": "a guess, made by putting other elements into another crystal's structure, and relaxing or resizing it with learned potentials"}, "values": {"filled_shells": {"Sn 5s": {"electrons_per_atom": 1.6, "centre_eV": -7.48, "lower_mark_eV": -9.2, "upper_mark_eV": -4.7}, "Sn 5p": {"electrons_per_atom": 3.6, "centre_eV": -2.17, "lower_mark_eV": -4.9, "upper_mark_eV": -0.9}}, "states_at_the_fermi_level_per_eV_per_atom": 0.31, "mean_states_per_eV_per_atom_in_ranges_from_the_fermi_level": {"−1.5 to 0 eV": 0.37, "−0.3 to 0 eV": 0.21, "0 to 0.3 eV": 0.61, "0 to 1.5 eV": 0.62}, "shares_at_the_fermi_level_percent": {"Sr 4d": 55, "Sn 5p": 31, "Sn 5s": 4, "the rest": 10}, "states_at_the_fermi_level_per_eV_per_atom_of_its_element": {"Sr 4d": 0.35, "Sn 5s": 0.023, "Sn 5p": 0.2}}, "ground_state": {"method": "r²SCAN", "program": "our DFT code", "energy_above_hull_meV_per_atom": 16, "magnetic_order": "none"}, "notes_on_the_results": {"notes": ["Within 1.5 eV of the Fermi level the density of states, per eV and atom and averaged over about 0.1 eV, is highest (0.81) at +1.40 eV. Within 1.5 eV of the Fermi level it is lowest (0.18) at −0.25 eV.", "The remaining notes are on the crystal's structure and ground state.", "The crystal lies 16 meV per atom above another structure of this formula, a measured one (COD 1541229) in space group Cmcm."]}, "run_times": {"this_property": ["Our DFT code, r²SCAN single point with density of states, 2 runs (8 atoms, 192 k-points, 1,050-point k-mesh for the density of states): 26 s each on 16 vCPUs (AMD EPYC).", "Of these, the runs added for the analysis of the shells (methods run: r²SCAN) used 6.9 vCPU-minutes.", "Of these, the runs added for the analysis of the Fermi level (methods run: r²SCAN) used 6.9 vCPU-minutes.", "A calculation may also rest on runs that weren't added for it."]}}